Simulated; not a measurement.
{"formula": "La4RuPd3", "space_group": "Pmm2", "property": "Mössbauer parameters", "of": {"nucleus": "99Ru"}, "method": {"name": "r²SCAN", "program": "dft", "known_error": "In our tests its isomer shifts missed 11 measured ones by 0.06 mm/s on average, of a range of 1.9."}, "notes": ["The parameters are for atoms at rest. Velocities are for the γ ray of 89.4 keV. The coupling is eQVzz, for the excited level's tabulated quadrupole moment Q of +231 mb (Stone, IAEA, INDC(NDS)-0833, 2021).", "The isomer shift is against Ru metal, from the density at the nucleus by a straight line that is fitted to the measured shifts of 11 sites. Four of those are complex ions, which we calculated in salts of our own choice. We haven't compared this nucleus's calculated couplings with measured ones.", "Where the asymmetry is near 1, the signs and Vzz's axis say little."], "structure": {"cell": {"a": 3.958, "b": 4.666, "c": 10.813}, "sites": [["La", "1a", 0, 0, 0], ["La", "1b", 0, 0.5, 0.2908], ["La", "1c", 0.5, 0, 0.5337], ["La", "1d", 0.5, 0.5, 0.7977], ["Ru", "1a", 0, 0, 0.7723], ["Pd", "1b", 0, 0.5, 0.5744], ["Pd", "1c", 0.5, 0, 0.2442], ["Pd", "1d", 0.5, 0.5, 0.0791]], "relaxed_in": "r²SCAN", "starting_structure": "a calculated one from the Alexandria database"}, "values": {"sites": {"Ru": {"isomer_shift_mm_per_s": -0.1, "quadrupole_coupling_mm_per_s": 0.51, "Vzz_1e21_V_per_m2": 6.59, "asymmetry": 0.93, "Vzz_axis": "along c (towards a neighbouring La)"}}}, "ground_state": {"method": "r²SCAN", "program": "dft", "energy_above_hull_meV_per_atom": 2, "magnetic_order": "none"}, "notes_on_the_results": {"notes": ["By Löwdin's projections, Ru's d orbitals hold 7.56 electrons, and dxy + dx²−y² − (dxz + dyz)/2 − dz² is +0.10, with z along the axis of Vzz. These counts move charge from anions to cations, so they compare only between sites with like neighbours, and to about 0.03 electron. A positive imbalance makes Vzz more positive, but uneven p orbitals, which aren't counted, often outweigh it."]}, "run_times": {"this_property": ["r²SCAN single point with electric field gradients, 2 runs (8 atoms): 27 s (960 k-points) and 38 s (1,950 k-points) on 16 vCPUs (AMD EPYC).", "r²SCAN single point (8 atoms, 432 k-points): 50 s on 4 vCPUs (AMD EPYC).", "Together these used 21 vCPU-minutes."]}}